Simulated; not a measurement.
{"material": "amorphous SiO₂/largely crystalline HfO₂ with an oxide layer of 50% Mo and 50% Yb", "family": "dipole layers between amorphous silica and largely crystalline hafnia", "design": {"dopant": "Yb", "codopant": "Mo", "share": 50}, "added_cations_1e14_per_cm2": {"Mo": 3.63, "Yb": 3.63}, "method": "Learned potentials made this structure. NEP89 quenched the two films, and PET-MAD relaxed them, and then, with every mass set to 25 u, melted the middle of the stack at 5000 K, held it at 3200 K for 4.5 ps, cooled it to 1400 K in 9 ps and then to 100 K, and relaxed it. r²SCAN in VASP at 420 eV (PAW, Γ point, dipole correction) then relaxed it for up to 12 steps, towards 0.12 eV/Å. Atoms tagged 0 stayed where the potentials put them, and those tagged 2 moved as one body. A threshold shift is the vacuum step of a blank, which is the same stack with a layer of HfO₂, less this stack's. The learned potential is poor for open 4f shells, so it melted Lu in place of Yb, and only the DFT relaxation tells the two apart. There Yb is trivalent, with its 4f electrons held in the core, so their levels are left out of the gap. Our DFT code has no PAW file of Eu, Gd or Yb with 4f in the core, so VASP calculated these cells. The undoped ones are our DFT code's.", "check_against_measurements": "This method missed its check: for six elements, differences between mean shifts were 0.32 V off, where 0.25 was allowed and predicting no change gives 0.44. That supports a large change's direction, and not its size. The other quantities are unchecked. No measured shift was compared for Mo. No measured shift was compared for Yb.", "limits": "There is no silicon channel, gate metal or fixed charge, and the layer was put at the interface by hand. The potentials have no explicit long-range electrostatics. PET-MAD's energies favour large dipoles more than r²SCAN's do, so it probably exaggerates differences between layers. The slab's free faces can set its gap. The melt's height is fixed by an assumed volume for each oxide, which the added thickness mostly repeats.", "note": "This is one small glass. Its step scatters from glass to glass by 0.6 to 1.2 V, depending on the layer, so only the mean of many is a prediction. A state's shares are of its weight inside VASP's PAW spheres, and another division would give other shares.", "zero_of_the_shifts": "The blank only adds HfO₂ to HfO₂, which should shift nothing, yet its vacuum step lies 0.26 ± 0.05 V from that of the stack with no layer, for an unknown cause. So the zero of these shifts is unsure by about that much, and those from the blank were mostly more negative than the measured ones. This layer's mean shift is negative from the blank and positive from the stack with no layer, so the calculation doesn't show which way it moves a threshold.", "threshold_shift_of_all_cells_V": {"mean": -0.118, "standard_error": 0.078, "cells": 128, "mean_from_the_stack_with_no_layer": 0.147}, "r2SCAN": {"vacuum_step_hafnia_less_silica_eV": -2.867, "slab_gap_eV": 1.858, "highest_filled_state_shares": {"O": 0.93, "Si": 0.01, "Hf": 0.0, "Mo": 0.0, "Yb": 0.05}, "lowest_empty_state_shares": {"O": 0.24, "Si": 0.0, "Hf": 0.03, "Mo": 0.72, "Yb": 0.01}, "threshold_shift_V": 1.577, "largest_force_left_eV_per_angstrom": 0.968, "dopants": {"Mo": {"effective_coordination_number": 3.97, "oxygen_bond_angstrom": 1.797, "share_of_its_oxygens_on_Si": 0.12, "share_of_its_oxygens_on_Hf": 0.38}, "Yb": {"effective_coordination_number": 5.28, "oxygen_bond_angstrom": 2.19, "share_of_its_oxygens_on_Si": 0.48, "share_of_its_oxygens_on_Hf": 0.33}}, "Si_O_Si_bridges": 41, "oxygens_on_one_Si": 13, "O_O_bonds": 0}, "structure_from_the_learned_potentials": {"cell_angstrom": [10.5, 10.5, 30.0], "elements": "O Si O Si O O O Si Si Si Si O O O O O O O Si O O O O O O O O Si Si O O O Si Si Si Si O O O O O Si O Si Si O O Si O O O Si Si Si O O Si O O O O O O O O O O Si Si O O Si O O O Hf Hf O O O O Hf Hf O O Hf O O O Hf Hf O Hf O O O O O O Hf Hf Hf O Hf Hf O O O O O O O O O Hf Hf Hf O O O O Hf Hf O O O Hf O O Hf O Hf Hf O Hf O O O O Hf O O O O O Mo Yb O O Yb Mo O O O O O O O Mo O O O Yb Yb O O O O Mo O", "tags": "00011100100010000111001100100010110000110000111000011111110011111011111012211122112222122111112111222211121111111112222122222211112121212212222211111111111111111111111111", "positions_angstrom": [[5.39, 8.342, 5.823], [2.246, 3.444, 5.907], [2.34, 6.485, 7.891], [1.829, 9.651, 12.687], [8.768, 4.431, 10.782], [5.93, 2.706, 10.205], [1.194, 2.421, 5.19], [0.856, 8.887, 6.406], [7.767, 5.248, 9.821], [4.861, 2.137, 6.522], [2.404, 6.354, 6.262], [0.125, 1.775, 7.515], [9.184, 0.636, 10.328], [1.341, 10.381, 5.968], [5.27, 7.155, 8.139], [6.27, 3.005, 6.534], [5.158, 4.375, 8.382], [3.382, 3.113, 10.25], [0.234, 1.054, 10.716], [4.057, 6.721, 11.808], [3.773, 2.955, 5.615], [7.704, 4.504, 8.417], [5.158, 1.53, 12.419], [7.121, 3.377, 12.549], [3.962, 6.274, 5.893], [1.108, 8.76, 8.003], [2.589, 8.053, 10.003], [6.443, 4.4, 7.386], [5.823, 9.786, 6.437], [7.312, 9.922, 5.848], [7.362, 8.882, 9.653], [1.628, 7.661, 5.667], [5.408, 5.799, 11.951], [3.016, 3.708, 11.752], [0.986, 2.712, 8.495], [5.941, 8.342, 8.994], [6.418, 5.698, 6.394], [5.719, 9.681, 8.066], [0.936, 10.417, 11.578], [1.311, 8.187, 12.955], [4.353, 1.982, 8.073], [0.433, 1.247, 6.011], [5.031, 0.62, 5.963], [8.786, 10.09, 6.401], [9.632, 7.252, 10.431], [5.123, 8.48, 10.356], [3.401, 9.402, 12.099], [1.553, 7.498, 8.905], [9.752, 8.802, 6.138], [9.444, 0.815, 5.549], [1.853, 4.984, 5.572], [4.737, 5.877, 17.756], [10.411, 3.976, 10.999], [3.753, 8.178, 11.094], [0.023, 2.441, 11.489], [10.256, 4.534, 12.6], [5.875, 2.797, 11.836], [4.686, 7.278, 16.931], [0.121, 3.906, 9.142], [8.699, 10.322, 8.016], [9.827, 8.792, 10.034], [6.367, 5.594, 10.607], [8.45, 6.654, 9.487], [9.46, 6.88, 11.969], [1.313, 1.511, 9.568], [2.088, 3.343, 7.506], [0.5, 6.635, 9.772], [8.69, 9.809, 9.527], [4.664, 3.056, 9.243], [3.5, 7.496, 20.861], [2.282, 5.241, 14.547], [5.295, 6.881, 6.537], [3.512, 0.481, 20.657], [7.783, 0.55, 24.806], [7.455, 9.3, 22.993], [4.686, 5.838, 20.723], [7.026, 0.571, 19.084], [0.838, 7.558, 21.123], [10.224, 0.555, 24.755], [4.926, 9.306, 22.797], [3.418, 8.928, 18.805], [2.059, 4.046, 19.235], [1.092, 4.05, 23.282], [2.532, 4.048, 24.808], [4.973, 7.554, 24.755], [8.929, 5.8, 24.382], [9.22, 1.671, 16.445], [7.783, 4.05, 24.81], [2.206, 2.3, 22.994], [10.142, 2.376, 20.689], [7.483, 7.654, 19.406], [7.776, 3.707, 17.57], [7.461, 3.906, 19.604], [5.895, 2.494, 19.239], [2.533, 0.549, 24.808], [6.289, 1.038, 17.305], [8.478, 9.631, 19.49], [0.848, 2.391, 19.069], [7.455, 2.301, 22.995], [3.677, 5.799, 24.383], [3.678, 9.298, 24.382], [6.342, 4.051, 23.283], [0.856, 5.738, 19.323], [9.902, 5.771, 20.735], [10.072, 9.239, 20.682], [2.205, 9.3, 22.993], [3.517, 4.122, 20.754], [8.352, 5.728, 19.38], [4.862, 9.801, 15.357], [0.893, 4.002, 21.118], [8.354, 3.955, 14.886], [6.075, 4.182, 21.133], [3.618, 0.444, 17.362], [8.437, 1.976, 19.647], [4.562, 2.281, 20.715], [1.092, 0.55, 23.282], [8.929, 2.3, 24.383], [10.224, 4.055, 24.752], [10.178, 2.307, 22.798], [4.66, 4.247, 12.052], [7.784, 7.55, 24.807], [1.093, 7.55, 23.28], [8.928, 9.3, 24.382], [2.533, 7.548, 24.806], [10.177, 9.309, 22.796], [10.176, 5.809, 22.797], [4.681, 9.228, 20.571], [0.506, 0.558, 21.115], [2.074, 0.128, 13.918], [1.983, 7.521, 19.362], [2.205, 5.798, 22.993], [4.757, 2.295, 17.321], [6.342, 7.55, 23.282], [2.219, 4.0, 17.024], [6.342, 0.549, 23.281], [5.877, 6.064, 18.976], [7.456, 5.799, 22.996], [10.224, 7.555, 24.753], [6.102, 7.545, 21.092], [3.678, 2.299, 24.384], [4.928, 2.306, 22.799], [4.973, 4.054, 24.755], [4.974, 0.551, 24.754], [4.926, 5.808, 22.798], [3.422, 2.445, 18.905], [2.212, 3.641, 15.256], [3.92, 0.951, 13.924], [6.049, 0.539, 20.994], [3.767, 2.447, 15.509], [8.223, 5.076, 12.972], [10.04, 6.65, 16.719], [0.556, 3.136, 15.199], [2.754, 2.885, 13.139], [6.358, 6.143, 13.149], [3.398, 5.853, 18.788], [1.814, 4.738, 11.412], [10.094, 4.872, 17.082], [8.846, 7.574, 20.898], [3.989, 9.128, 16.713], [2.507, 8.798, 16.044], [8.88, 4.0, 21.043], [8.644, 7.493, 17.494], [2.173, 0.507, 18.985], [0.942, 6.21, 12.986], [6.025, 9.183, 19.033], [10.023, 6.687, 14.98], [1.043, 7.294, 17.339], [4.957, 4.408, 17.164], [9.049, 3.355, 16.343], [0.864, 9.237, 19.171]]}, "structure_after_r2SCAN": {"cell_angstrom": [10.5, 10.5, 30.0], "elements": "O Si O Si O O O Si Si Si Si O O O O O O O Si O O O O O O O O Si Si O O O Si Si Si Si O O O O O Si O Si Si O O Si O O O Si Si Si O O Si O O O O O O O O O O Si Si O O Si O O O Hf Hf O O O O Hf Hf O O Hf O O O Hf Hf O Hf O O O O O O Hf Hf Hf O Hf Hf O O O O O O O O O Hf Hf Hf O O O O Hf Hf O O O Hf O O Hf O Hf Hf O Hf O O O O Hf O O O O O Mo Yb O O Yb Mo O O O O O O O Mo O O O Yb Yb O O O O Mo O", "tags": "00011100100010000111001100100010110000110000111000011111110011111011111012211122112222122111112111222211121111111112222122222211112121212212222211111111111111111111111111", "positions_angstrom": [[5.39, 8.342, 5.823], [2.246, 3.444, 5.907], [2.34, 6.485, 7.891], [1.815, 9.749, 12.785], [8.62, 4.432, 10.755], [5.996, 2.753, 10.19], [1.194, 2.421, 5.19], [0.856, 8.887, 6.406], [7.717, 5.326, 9.773], [4.861, 2.137, 6.522], [2.404, 6.354, 6.262], [0.125, 1.775, 7.515], [9.125, 0.561, 10.358], [1.341, 10.381, 5.968], [5.27, 7.155, 8.139], [6.27, 3.005, 6.534], [5.158, 4.375, 8.382], [3.438, 3.156, 10.252], [0.154, 1.031, 10.744], [4.298, 6.933, 11.936], [3.773, 2.955, 5.615], [7.704, 4.504, 8.417], [5.308, 1.6, 12.41], [7.25, 3.464, 12.566], [3.962, 6.274, 5.893], [1.108, 8.76, 8.003], [2.554, 8.023, 10.09], [6.443, 4.4, 7.386], [5.823, 9.786, 6.437], [7.312, 9.922, 5.848], [7.377, 8.81, 9.649], [1.628, 7.661, 5.667], [5.56, 5.907, 11.973], [3.236, 3.873, 11.71], [0.986, 2.712, 8.495], [5.941, 8.342, 8.994], [6.418, 5.698, 6.394], [5.719, 9.681, 8.066], [0.904, 10.484, 11.677], [1.31, 8.292, 13.113], [4.353, 1.982, 8.073], [0.433, 1.247, 6.011], [5.031, 0.62, 5.963], [8.786, 10.09, 6.401], [9.655, 7.247, 10.395], [5.066, 8.636, 10.294], [3.395, 9.471, 12.135], [1.553, 7.498, 8.905], [9.752, 8.802, 6.138], [9.444, 0.815, 5.549], [1.853, 4.984, 5.572], [5.253, 5.622, 17.353], [10.151, 3.881, 10.813], [3.776, 8.246, 11.112], [-0.229, 2.416, 11.449], [10.501, 4.635, 12.21], [6.018, 2.872, 11.829], [5.237, 7.018, 16.527], [0.121, 3.906, 9.142], [8.699, 10.322, 8.016], [9.866, 8.778, 9.981], [6.347, 5.792, 10.527], [8.52, 6.65, 9.402], [9.469, 6.915, 11.936], [1.253, 1.544, 9.627], [2.088, 3.343, 7.506], [0.532, 6.605, 9.79], [8.683, 9.76, 9.505], [4.704, 3.051, 9.24], [3.976, 7.25, 20.422], [2.344, 5.119, 14.424], [5.295, 6.881, 6.537], [3.996, 0.222, 20.198], [8.238, 0.313, 24.373], [7.91, 9.063, 22.56], [5.153, 5.594, 20.299], [7.498, 0.332, 18.674], [1.331, 7.333, 20.699], [10.679, 0.318, 24.322], [5.382, 9.069, 22.363], [3.901, 8.68, 18.371], [2.546, 3.798, 18.781], [1.548, 3.813, 22.848], [2.987, 3.812, 24.375], [5.428, 7.317, 24.322], [9.384, 5.563, 23.948], [9.43, 1.205, 16.028], [8.238, 3.813, 24.377], [2.661, 2.063, 22.561], [10.639, 2.128, 20.263], [7.956, 7.418, 19.034], [8.38, 3.374, 17.26], [7.955, 3.644, 19.22], [6.382, 2.257, 18.84], [2.988, 0.312, 24.374], [6.702, 0.785, 16.921], [8.942, 9.397, 19.116], [1.313, 2.146, 18.633], [7.91, 2.064, 22.561], [4.133, 5.562, 23.95], [4.134, 9.061, 23.948], [6.798, 3.814, 22.85], [1.363, 5.499, 18.936], [10.387, 5.529, 20.316], [10.563, 9.003, 20.249], [2.66, 9.063, 22.56], [4.017, 3.878, 20.306], [8.796, 5.487, 19.052], [5.397, 9.498, 14.937], [1.386, 3.748, 20.71], [8.82, 3.531, 14.571], [6.558, 3.945, 20.736], [4.069, 0.184, 16.87], [8.908, 1.689, 19.315], [5.038, 2.028, 20.282], [1.547, 0.313, 22.849], [9.384, 2.063, 23.95], [10.679, 3.818, 24.319], [10.633, 2.07, 22.364], [4.857, 4.319, 12.049], [8.239, 7.313, 24.374], [1.548, 7.313, 22.846], [9.383, 9.063, 23.949], [2.988, 7.311, 24.373], [10.632, 9.072, 22.363], [10.632, 5.572, 22.363], [5.14, 8.98, 20.152], [0.993, 0.314, 20.703], [2.212, 0.243, 13.966], [2.454, 7.277, 18.91], [2.66, 5.561, 22.56], [5.206, 2.084, 16.897], [6.798, 7.313, 22.849], [2.739, 3.771, 16.722], [6.797, 0.312, 22.848], [6.357, 5.831, 18.599], [7.911, 5.562, 22.562], [10.679, 7.318, 24.319], [6.576, 7.312, 20.702], [4.133, 2.062, 23.95], [5.383, 2.069, 22.366], [5.428, 3.817, 24.321], [5.429, 0.314, 24.321], [5.382, 5.572, 22.365], [3.903, 2.168, 18.5], [2.539, 3.449, 14.904], [4.255, 0.536, 13.754], [6.518, 0.301, 20.585], [4.162, 2.282, 15.152], [8.461, 5.121, 13.012], [10.383, 6.373, 16.369], [0.907, 2.785, 15.147], [2.85, 2.963, 13.014], [6.585, 6.14, 13.138], [3.896, 5.623, 18.359], [2.396, 5.176, 11.502], [10.499, 4.645, 16.779], [9.358, 7.342, 20.482], [4.527, 8.84, 16.313], [3.063, 8.453, 15.615], [9.399, 3.746, 20.62], [9.034, 7.235, 17.208], [2.664, 0.26, 18.506], [1.153, 6.29, 12.752], [6.496, 8.949, 18.643], [10.071, 6.325, 14.624], [1.414, 7.054, 16.908], [5.504, 4.159, 16.766], [9.588, 2.908, 15.969], [1.349, 8.994, 18.742]]}, "run_times": ["melt and quench of 2 cells with the learned potential PET-MAD, 64 runs (170 atoms): 2,215 to 4,688 s each on 4 vCPUs (AMD EPYC, Intel Xeon).", "r²SCAN relaxation in VASP, 128 runs (170 atoms): 1,305 to 7,396 s each on 16 vCPUs (AMD EPYC, Intel Xeon).", "HSE06 single point in VASP, 4 runs (170 atoms): 1,923 to 3,424 s each on 16 vCPUs (AMD EPYC, Intel Xeon)."]}